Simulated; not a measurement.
{"formula": "V5Ge3", "space_group": "I4/mcm", "property": "cell", "units": {"volume": "Å³ per atom", "a": "Å", "c": "Å"}, "notes": ["A calculated cell leaves out zero-point and thermal expansion, unless its method names them.", "The starting structure is a calculated one from the Materials Project, with 16 atoms in the primitive cell.", "Each ground state has the lowest of a few collinear magnetic orders, which needn't be the real crystal's.", "A method without structure_from relaxed the crystal itself. Its time sums all of its runs on this crystal, with any search of magnetic orders. A method with structure_from starts from that ground state, whose runs its time leaves out, and so does one with relaxed_again_from, which then relaxes the crystal by its own method. Runs on elements and free atoms, which many crystals share, are mostly left out too. Machines differ, so like runs' times can differ severalfold. K-points are counted before symmetry."], "calculated": {"learned potentials": [{"method": "MACE-MPA-0 (a learned potential that was trained on PBE), at its own relaxed structure and not DFT's", "program": "UPET 0.3.1; MACE 0.3.16; ASE 3.30", "calculation": "a look by learned potentials", "values": {"volume": 13.78}, "vCPU_hours": 0.43, "longest_run": "The learned potentials MACE-MPA-0, PET-MAD, PET-OMat and PET-OMATPES, relaxation in each (76 atoms): 80 s on 4 vCPUs (Intel Xeon)", "time_is_shared_with": ["PET-OMATPES", "PET-OMat"]}, {"method": "PET-OMat (a learned potential that was trained on PBE), at its own relaxed structure and not DFT's", "program": "UPET 0.3.1; MACE 0.3.16; ASE 3.30", "calculation": "a look by learned potentials", "values": {"volume": 13.94}, "vCPU_hours": 0.43, "longest_run": "The learned potentials MACE-MPA-0, PET-MAD, PET-OMat and PET-OMATPES, relaxation in each (76 atoms): 80 s on 4 vCPUs (Intel Xeon)", "time_is_shared_with": ["PET-OMATPES", "MACE-MPA-0"]}, {"method": "PET-OMATPES (a learned potential that was trained on r²SCAN), at its own relaxed structure and not DFT's", "program": "UPET 0.3.1; MACE 0.3.16; ASE 3.30", "calculation": "a look by learned potentials", "values": {"volume": 13.62}, "vCPU_hours": 0.43, "longest_run": "The learned potentials MACE-MPA-0, PET-MAD, PET-OMat and PET-OMATPES, relaxation in each (76 atoms): 80 s on 4 vCPUs (Intel Xeon)", "time_is_shared_with": ["PET-OMat", "MACE-MPA-0"]}], "the local density approximation": [{"method": "LDA", "program": "our DFT code", "values": {"volume": 13.02, "a": 9.384, "c": 4.732}, "magnetic_order": "none", "vCPU_hours": 0.52, "longest_run": "Our DFT code, LDA single point (32 atoms, 80 k-points, spin-polarised, light settings): 35 s on 4 vCPUs (AMD EPYC)"}], "GGAs": [{"method": "AM05", "program": "VASP 6.6.1", "values": {"volume": 13.34, "a": 9.458, "c": 4.772}, "magnetic_order": "none"}, {"method": "BLYP", "program": "our DFT code", "values": {"volume": 14.47, "a": 9.699, "c": 4.923}, "magnetic_order": "none", "vCPU_hours": 0.78, "longest_run": "Our DFT code, BLYP single point (16 atoms, 160 k-points, spin-polarised, light settings): 42 s on 4 vCPUs (AMD EPYC)"}, {"method": "PBE", "program": "VASP 6.6.1", "values": {"volume": 13.89, "a": 9.579, "c": 4.845}, "magnetic_order": "none"}, {"method": "PBE", "program": "our DFT code", "values": {"volume": 13.88, "a": 9.576, "c": 4.843}, "magnetic_order": "none", "vCPU_hours": 0.78, "longest_run": "Our DFT code, PBE single point (16 atoms, 160 k-points, spin-polarised, light settings): 46 s on 4 vCPUs (AMD EPYC)"}, {"method": "PBEsol", "program": "our DFT code", "values": {"volume": 13.38, "a": 9.467, "c": 4.778}, "magnetic_order": "none", "vCPU_hours": 0.59, "longest_run": "Our DFT code, PBEsol single point (32 atoms, 80 k-points, spin-polarised, light settings): 68 s on 4 vCPUs (AMD EPYC)"}, {"method": "PBEsol", "program": "VASP 6.6.1", "values": {"volume": 13.4, "a": 9.47, "c": 4.781}, "magnetic_order": "none"}, {"method": "revPBE", "program": "our DFT code", "values": {"volume": 14.1, "a": 9.623, "c": 4.872}, "magnetic_order": "none", "vCPU_hours": 0.7, "longest_run": "Our DFT code, revPBE single point (16 atoms, 160 k-points, spin-polarised, light settings): 46 s on 4 vCPUs (AMD EPYC)"}, {"method": "RPBE", "program": "our DFT code", "values": {"volume": 14.19, "a": 9.643, "c": 4.882}, "magnetic_order": "none", "vCPU_hours": 0.76, "longest_run": "Our DFT code, RPBE single point (16 atoms, 160 k-points, spin-polarised, light settings): 49 s on 4 vCPUs (AMD EPYC)"}], "GGAs with dispersion forces": [{"method": "BEEF-vdW", "program": "VASP 6.6.1", "values": {"volume": 13.91, "a": 9.589, "c": 4.842}, "magnetic_order": "none"}, {"method": "optB86b-vdW", "program": "VASP 6.6.1", "values": {"volume": 13.6, "a": 9.517, "c": 4.805}, "magnetic_order": "none"}, {"method": "optB88-vdW", "program": "VASP 6.6.1", "values": {"volume": 13.81, "a": 9.564, "c": 4.832}, "magnetic_order": "none"}, {"method": "PBE+D3", "program": "our DFT code", "values": {"volume": 13.33, "a": 9.459, "c": 4.769}, "magnetic_order": "none", "vCPU_hours": 0.48, "longest_run": "Our DFT code, PBE+D3 single point (32 atoms, 80 k-points, spin-polarised, light settings): 66 s on 4 vCPUs (AMD EPYC)"}, {"method": "rev-vdW-DF2", "program": "VASP 6.6.1", "values": {"volume": 13.64, "a": 9.526, "c": 4.811}, "magnetic_order": "none"}, {"method": "revPBE+D3", "program": "our DFT code", "values": {"volume": 13.06, "a": 9.4, "c": 4.73}, "magnetic_order": "none", "vCPU_hours": 0.55, "longest_run": "Our DFT code, revPBE+D3 single point (16 atoms, 160 k-points, spin-polarised, light settings): 55 s on 4 vCPUs (AMD EPYC)"}, {"method": "rVV10", "program": "VASP 6.6.1", "values": {"volume": 14.07, "a": 9.617, "c": 4.866}, "magnetic_order": "none"}, {"method": "vdW-DF-cx", "program": "VASP 6.6.1", "values": {"volume": 13.45, "a": 9.483, "c": 4.785}, "magnetic_order": "none"}, {"method": "vdW-DF2", "program": "VASP 6.6.1", "values": {"volume": 14.75, "a": 9.763, "c": 4.953}, "magnetic_order": "none"}, {"method": "vdW-DF3-opt2", "program": "VASP 6.6.1", "values": {"volume": 13.59, "a": 9.515, "c": 4.805}, "magnetic_order": "none"}], "meta-GGAs": [{"method": "LAK", "program": "VASP 6.6.1", "values": {"volume": 14.67, "a": 9.779, "c": 4.908}, "magnetic_order": "antiferromagnetic"}, {"method": "MS2", "program": "VASP 6.6.1", "notes": ["In our tests on magnetic metals, MS2's runs in VASP on one structure settled in states up to 0.17 eV per atom apart."], "values": {"volume": 13.56, "a": 9.524, "c": 4.784}, "magnetic_order": "antiferromagnetic"}, {"method": "OFR2", "program": "VASP 6.6.1", "values": {"volume": 13.45, "a": 9.486, "c": 4.784}, "magnetic_order": "none"}, {"method": "revTPSS", "program": "VASP 6.6.1", "values": {"volume": 13.43, "a": 9.485, "c": 4.777}, "magnetic_order": "none"}, {"method": "r²SCAN", "program": "our DFT code", "values": {"volume": 13.85, "a": 9.584, "c": 4.824}, "magnetic_order": "antiferromagnetic", "vCPU_hours": 1.1, "longest_run": "Our DFT code, r²SCAN single point (32 atoms, 80 k-points, spin-polarised, light settings): 4.4 min on 4 vCPUs (AMD EPYC 7R43)"}, {"method": "r²SCAN", "program": "VASP 6.6.1", "values": {"volume": 13.86, "a": 9.589, "c": 4.825}, "magnetic_order": "antiferromagnetic"}, {"method": "r²SCAN", "program": "ABINIT 10.8.3", "values": {"volume": 13.96, "a": 9.609, "c": 4.838}, "magnetic_order": "antiferromagnetic"}, {"method": "r²SCAN+D3", "program": "our DFT code", "values": {"volume": 13.54, "a": 9.514, "c": 4.785}, "magnetic_order": "antiferromagnetic", "vCPU_hours": 1.5, "longest_run": "Our DFT code, r²SCAN+D3 single point (16 atoms, 648 k-points, spin-polarised): 70 s on 16 vCPUs (AMD EPYC)"}, {"method": "r²SCAN+D4", "program": "our DFT code", "values": {"volume": 13.72, "a": 9.555, "c": 4.808}, "magnetic_order": "antiferromagnetic", "vCPU_hours": 1.5, "longest_run": "Our DFT code, r²SCAN+D4 single point (32 atoms, 80 k-points, spin-polarised, light settings): 1.7 min on 16 vCPUs (Intel Xeon)"}, {"method": "r²SCAN+rVV10", "program": "our DFT code", "values": {"volume": 13.7, "a": 9.552, "c": 4.806}, "magnetic_order": "antiferromagnetic", "vCPU_hours": 1.6, "longest_run": "Our DFT code, r²SCAN+rVV10 single point with band energies (16 atoms, 500 k-points, bands at 166 k-points, spin-polarised): 1.8 min on 16 vCPUs (AMD EPYC)"}, {"method": "r²SCAN-L", "program": "VASP 6.6.1", "caution": "Some of these results are doubtful; see the notes after them.", "values": {"volume": 13.72, "a": 9.542, "c": 4.82}, "magnetic_order": "none", "notes_on_the_results": {"notes": ["No lower state came from starting with parallel or opposed spins. But a rougher run with a net moment of 2 μB held in the primitive cell lay 26 meV per atom lower, so a state with moments probably lies lower."]}}, {"method": "SCAN", "program": "VASP 6.6.1", "values": {"volume": 13.56, "a": 9.52, "c": 4.788}, "magnetic_order": "antiferromagnetic"}], "hybrid functionals": [{"method": "B3LYP", "program": "our DFT code", "values": {"volume": 14.65, "a": 9.784, "c": 4.897}, "magnetic_order": "antiferromagnetic", "vCPU_hours": 19, "longest_run": "Our DFT code, B3LYP relaxation (16 atoms, 81 k-points, spin-polarised, 7 steps): 13 min on 32 vCPUs (Intel Xeon)"}, {"method": "HSE06", "program": "our DFT code", "values": {"volume": 14.29, "a": 9.722, "c": 4.838}, "magnetic_order": "antiferromagnetic", "vCPU_hours": 26, "longest_run": "Our DFT code, HSE06 relaxation (16 atoms, 81 k-points, spin-polarised, 6 steps): 25 min on 32 vCPUs (Intel Xeon)"}, {"method": "HSE06+D3", "program": "our DFT code", "values": {"volume": 13.33, "a": 9.492, "c": 4.735}, "magnetic_order": "antiferromagnetic", "vCPU_hours": 12, "longest_run": "Our DFT code, HSE06+D3 relaxation (16 atoms, 81 k-points, 5 steps): 14 min on 16 vCPUs (Intel Xeon)"}, {"method": "HSEsol", "program": "our DFT code", "values": {"volume": 13.69, "a": 9.572, "c": 4.782}, "magnetic_order": "antiferromagnetic", "vCPU_hours": 36, "longest_run": "Our DFT code, HSEsol single point with band energies (16 atoms, 81 k-points, bands at 7 k-points, spin-polarised): 27 min on 16 vCPUs (Intel Xeon)"}, {"method": "PBE0", "program": "our DFT code", "values": {"volume": 14.22, "a": 9.695, "c": 4.841}, "magnetic_order": "antiferromagnetic", "vCPU_hours": 28, "longest_run": "Our DFT code, PBE0 single point (16 atoms, 81 k-points, spin-polarised): 32 min on 16 vCPUs (Intel Xeon)"}, {"method": "r²SCAN0", "program": "our DFT code", "values": {"volume": 14.6, "a": 9.836, "c": 4.829}, "magnetic_order": "antiferromagnetic", "vCPU_hours": 49, "longest_run": "Our DFT code, r²SCAN0 relaxation (16 atoms, 81 k-points, spin-polarised, 12 steps): 66 min on 32 vCPUs (Intel Xeon)"}, {"method": "r²SCANh", "program": "our DFT code", "values": {"volume": 14.11, "a": 9.662, "c": 4.837}, "magnetic_order": "antiferromagnetic", "vCPU_hours": 16, "longest_run": "Our DFT code, r²SCANh single point (16 atoms, 81 k-points, spin-polarised): 10 min on 32 vCPUs (Intel Xeon)"}]}, "without_a_value": [{"methods": ["PBE+U in our DFT code"], "why": "Our set-up doesn't run it: PBE+U's Hubbard U and elements' energies were fitted to oxides, and don't hold in an alloy."}]}